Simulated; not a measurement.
{"formula": "ScNbIr2Bi2", "space_group": "Pmn2_1", "property": "Mössbauer parameters", "of": {"nucleus": "193Ir"}, "method": {"name": "r²SCAN", "program": "dft", "known_error": "These runs use's own PAW data, which differ from the ground state's."}, "notes": ["Spin–orbit coupling is left out, which can move the gradients at and beside Ir and Bi. In our tests it moved some heavy elements' by next to nothing, and Bi's in Bi₂Se₃ by over half.", "Where the asymmetry is near 1, the signs and Vzz's axis say little.", "The line was fitted to shifts from −2.26 to +0.26 mm/s, so one outside that range may be further off.", "The remaining notes are on the crystal's structure and ground state.", "Without spin–orbit coupling, the gap in r²SCAN of a compound of Pb, Bi or Po can be far wider than the real one, as it is in PbTe and Bi₂Te₃."], "structure": {"cell": {"a": 4.511, "b": 9.007, "c": 6.37}, "sites": [["Sc", "2a", 0, 0.1249, 0], ["Nb", "2a", 0, 0.6229, 0.023], ["Ir", "2a", 0, 0.3871, 0.2813], ["Ir", "2a", 0, 0.8603, 0.2437], ["Bi", "2a", 0, 0.1185, 0.4969], ["Bi", "2a", 0, 0.6327, 0.5292]], "relaxed_in": "r²SCAN", "starting_structure": "a calculated one from the Open Quantum Materials Database"}, "values": {"sites": {"Ir1": {"isomer_shift_mm_per_s": 0.32, "quadrupole_splitting_mm_per_s": 0.81, "Vzz_1e21_V_per_m2": 4.68, "asymmetry": 0.87, "Vzz_axis": "along a"}, "Ir2": {"isomer_shift_mm_per_s": 0.33, "quadrupole_splitting_mm_per_s": 1.95, "Vzz_1e21_V_per_m2": 11.7, "asymmetry": 0.68, "Vzz_axis": "along its bonds to Bi and Nb"}}, "mean_isomer_shift_mm_per_s": 0.33}, "ground_state": {"method": "r²SCAN", "program": "dft", "energy_above_hull_meV_per_atom": 24, "magnetic_order": "none"}, "notes_on_the_results": {"notes": ["The parameters are for atoms at rest. Velocities are for the γ ray of 73 keV. The splitting has the sign of eQVzz, for the ground level's tabulated quadrupole moment Q of +751 mb (Stone, IAEA, INDC(NDS)-0833, 2021). A site's number counts its element's sites in the structure's order.", "By Löwdin's projections in the DFT code, Ir1's d orbitals hold 8.14 electrons, and dxy + dx²−y² − (dxz + dyz)/2 − dz² is +0.06, with z along the axis of Vzz; Ir2's d orbitals hold 8.20 electrons, and dxy + dx²−y² − (dxz + dyz)/2 − dz² is +0.17, with z along the axis of Vzz. These counts move charge from anions to cations, so they compare only between sites with like neighbours, and to about 0.03 electron. A positive imbalance makes Vzz more positive, but uneven p orbitals, which aren't counted, often outweigh it.", "The isomer shift is against Ir metal, from the density at the nucleus by a straight line that is fitted to the measured shifts of 7 sites. So few sites make the known error itself unsure, and five of them are complex ions, which we calculated in salts of our own choice."]}, "run_times": {"this_property": ["r²SCAN single point with electric field gradients (12 atoms, 140 k-points): 52 s on 4 vCPUs (Intel Xeon).", "r²SCAN single point (12 atoms, 140 k-points): 42 s on 4 vCPUs (AMD EPYC).", "Together these used 6.3 vCPU-minutes."]}}